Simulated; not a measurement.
{"formula": "La2RhIr3Sn4", "space_group": "P-4m2", "property": "Bader charges", "method": {"name": "r²SCAN, with Bader's analysis of the density", "program": "our DFT code", "known_error": "In our tests on over 100 crystals, our DFT code's and VASP's mean charges of an element differed by 0.01 e in the median, and by about 0.3 e at most, in perchlorates, where our DFT code's match a calculation with all the electrons."}, "notes": ["Sites are numbered by element in the order of the structure's list, and are given only where an element's atoms differ by 0.05 e or more.", "A Bader charge is not an oxidation state: in a salt it's usually smaller, and in an alloy it also counts how the atoms share the space.", "Our own script averages the atoms' charges, and gives any maximum of the density on a bond between two like atoms of a non-metal or metalloid to those atoms.", "Electrons between the atoms, as in an electride, count as an atom's unless the density has a maximum there.", "The values leave out spin–orbit coupling."], "values": {"mean_charges_e": {"La": 1.65, "Rh": -0.71, "Ir": -1.44, "Sn": 0.44}, "charges_of_unlike_sites_e": {"Ir1": -1.14, "Ir2": -1.59, "Sn1": 0.48, "Sn2": 0.48, "Sn3": 0.39}, "mean_basin_volumes_Å3": {"La": 22.1, "Rh": 21.2, "Ir": 25.6, "Sn": 19.2}}, "structure": {"cell": {"a": 4.497, "c": 10.844}, "sites": [["La", "2g", 0, 0.5, 0.2507], ["Rh", "1a", 0, 0, 0], ["Ir", "1b", 0.5, 0.5, 0], ["Ir", "2g", 0, 0.5, 0.6328], ["Sn", "1c", 0.5, 0.5, 0.5], ["Sn", "1d", 0, 0, 0.5], ["Sn", "2g", 0, 0.5, 0.8723]], "relaxed_in": "r²SCAN", "starting_structure": "a calculated one from the Alexandria database"}, "ground_state": {"method": "r²SCAN", "program": "our DFT code", "energy_above_hull_meV_per_atom": 0, "magnetic_order": "none"}, "run_times": {"this_property": ["Our DFT code, r²SCAN single point with Bader charges (10 atoms, 384 k-points): 43 s on 4 vCPUs (AMD EPYC)."]}}